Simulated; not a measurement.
{"formula": "Na2CeMgSe4", "space_group": "P2/m", "property": "effective masses", "method": {"name": "r²SCAN+rVV10 without spin–orbit coupling or phonons, as the bare bands' conductivity masses, averaged over each edge's carriers at 300 K", "program": "The DFT code and BoltzTraP2 26.3.1"}, "notes": ["A carrier's mass is the harmonic mean over directions.", "The distance to the next band is the least at one k-point, among the states within 0.1 eV of the edge.", "Values are capped at 50 mₑ. A heavier mass is only rough, and the interpolation's noise can make it far too light.", "Coordinates of k are in the reciprocal axes of the conventional cell.", "The remaining notes are on the crystal's structure and ground state.", "r²SCAN leaves the 4f electron of trivalent Ce at the Fermi level, which can make an insulator a metal. A partly filled 4f shell has several states in r²SCAN, and a calculation can end in one that is up to 0.1 eV per atom above the lowest."], "caution": "Some of these results are doubtful; see the notes after them.", "structure": {"cell": {"a": 6.927, "b": 4.12, "c": 7.241, "beta": 108.98}, "sites": [["Na", "1a", 0, 0, 0], ["Na", "1e", 0.5, 0.5, 0], ["Ce", "1f", 0, 0.5, 0.5], ["Mg", "1g", 0.5, 0, 0.5], ["Se", "2m", 0.2494, 0, 0.7334], ["Se", "2n", 0.2643, 0.5, 0.277]], "relaxed_in": "r²SCAN+rVV10", "starting_structure": "a calculated one from the Alexandria database"}, "values": {"electron_mass_mₑ": 36, "electron_masses_by_direction_mₑ": {"along b": 12, "at 3° from [101]": "over 50", "along [10−1]": "over 50"}, "electron_density_of_states_mass_mₑ": 38, "effective_density_of_conduction_states_at_300_K_per_cm3": 5.9e+21, "conduction_bottom_at": "zone-boundary point k = (0.5, 0, −0.5)", "distance_to_the_next_conduction_band_eV": 0.0, "hole_mass_mₑ": 1.9, "hole_masses_by_direction_mₑ": {"at 3° from the normal to the bc plane": 1.1, "at 3° from c": 2.3, "along b": 4.7}, "hole_density_of_states_mass_mₑ": 5.1, "effective_density_of_valence_states_at_300_K_per_cm3": 2.9e+20, "valence_top_at": "Γ", "distance_to_the_next_valence_band_eV": 0.02}, "ground_state": {"method": "r²SCAN+rVV10", "program": "dft", "energy_above_hull_meV_per_atom": 16, "magnetic_order": "none"}, "notes_on_the_results": {"notes": ["The conduction band comes within 0.02 eV of its bottom at Γ too.", "Electrons, whose edge lies at the zone-boundary point k = (0.5, 0, −0.5): 12.2 mₑ along b, 620 at 3° from [101] and 1800 along [10−1], with a harmonic mean of 35.7. Their band comes within 0.02 eV of that edge at Γ, where the gap counts as direct. Their density-of-states mass, with all bands and valleys, is 38.1 mₑ. At the edge's own wavevector, the next band lies 0.14 eV higher. Among the states within 0.1 eV of the edge, that vertical distance falls to zero.", "HSE06 puts the conduction bottom at zone-boundary point k = (0.5, 0.5, 0), so the electrons' masses may differ from these.", "HSE06 puts the valence top near k = (0, 0.05, 0), so the holes' masses may differ from these.", "The conduction band may be cerium's 4f, which r²SCAN misplaces.", "The interpolation failed our checks on a uniform k-mesh of 250 points, so these masses are from one of 756, with any finer points near the band edges.", "The remaining notes are on the crystal's structure and ground state.", "At its size, the gap in r²SCAN+rVV10 is typically 20 to 40% too narrow, by our tests, and can be under half the real one.", "Its Ce comes out tetravalent, with no moment, which is doubtful in a compound without N, O, F or Cl: in our tests Ce was trivalent in all 30 such compounds that had a gap and a measured structure, though most of their formulas ask for that. So the real crystal, if it exists, may have moments on Ce, and then a narrower gap or none, whatever the method's usual error."], "on_the_method": {"known_error": "We have no test on bands as narrow as its electrons', whose masses depend strongly on the functional, and whose real carriers often hop as small polarons."}}, "run_times": {"this_property": ["r²SCAN+rVV10 single point with band energies, 3 runs (8 atoms, 54 k-points): from 10 s (bands at 1 k-point) to 13 s (bands at 78 k-points) on 4 vCPUs, summing to 35 s.", "r²SCAN+rVV10 single point with band energies, 9 runs (8 atoms, 54 k-points): from 9 s to 27 s (both of those: bands at 320 k-points) on 16 vCPUs (Intel Xeon), summing to 2.5 min.", "BoltzTraP2, band interpolation and Boltzmann transport (8 atoms, 12 bands, 603 irreducible k-points): 7 s on 4 vCPUs (AMD EPYC).", "BoltzTraP2, band interpolation and Boltzmann transport (8 atoms, 12 bands, 1,714 irreducible k-points): 34 s on 32 vCPUs (AMD EPYC).", "Together these used 61 vCPU-minutes."]}}